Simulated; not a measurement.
{"formula": "YNi2", "space_group": "Fd-3m", "property": "surface energy and work function", "of": {"face": "(1 1 1)", "terminations": ["Ni, with Y at 0.51 Å beneath it as cut", "Y, with 3 Ni at 1.54 Å beneath it as cut"]}, "method": {"name": "r²SCAN on a slab", "program": "dft", "known_error": "In our r²SCAN tests, work functions were 0.2 eV too low on average and up to 0.7 (37 faces of 16 crystals), and five elements' mean surface energies within 21% of measurement; compounds' are untested."}, "notes": ["The slab has no spin, so any moment that Ni would take up at the face is left out.", "The surface stress is rough: in our test on one face of a metal, it went from 0.8 to 1.9 N/m with the mesh and the thickness.", "The cut breaks 41.0 Y–Ni (2.95 Å), 13.7 Ni–Ni (2.52 Å) and 13.7 Y–Y (3.08 Å) bonds per nm², for the two new faces together.", "The slab's two sides differ, so its energy and stress are their means, and any pair of numbers is in the order of the terminations.", "The slab is bare and stoichiometric. A learned potential (PET-OMat) chose its cut and starting positions, from which r²SCAN relaxed it, with its middle held. A reconstruction may have been missed, and no other thickness was tried."], "caution": "Some of these results are doubtful; see the notes after them.", "values": {"mean_surface_energy_J_per_m2": 1.71, "work_function_eV": [3.61, 2.58], "mean_tensile_surface_stress_averaged_over_directions_N_per_m": 3.4, "outer_atoms_move_out_from_slab_middle_A": [{"Ni": -0.28}, {"Y": -0.06}]}, "structure": {"origin_choice": 2, "cell": {"a": 7.122}, "sites": [["Y", "8a", 0.125, 0.125, 0.125], ["Ni", "16d", 0.5, 0.5, 0.5]], "relaxed_in": "r²SCAN", "starting_structure": "a calculated one from the Materials Project", "slab": {"atoms": 24, "thickness_A": 16.4, "surface_cell": {"a": 5.04, "b": 5.04, "gamma": 120.0}}}, "ground_state": {"method": "r²SCAN", "program": "dft", "energy_above_hull_meV_per_atom": 5, "magnetic_order": "none"}, "notes_on_the_results": {"notes": ["Another cut of this face gives 1.68 J/m².", "Another cut of this face, which the learned potential puts about as low or lower, wasn't calculated to the end or failed a check."]}, "run_times": {"this_property": ["The learned potential PET-OMat, first guess at the structure, which DFT may not use (6 atoms): 9 s on 4 vCPUs (AMD EPYC).", "The learned potential PET-OMat, screening and relaxations of candidate slabs, 3 runs (at most 112 atoms): from 76 s (1 face) to 3.4 min (7 faces) on 16 vCPUs (AMD EPYC), summing to 6.6 min.", "r²SCAN relaxation in a fixed cell, 6 runs (cell with vacuum): from 25 s (24 atoms, 64 k-points, 4 steps) to 3.5 min (48 atoms, 40 k-points, 6 steps) on 16 vCPUs (AMD EPYC), summing to 11 min.", "r²SCAN single point, 9 runs: from 29 s (12 atoms, 1,216 k-points) to 2.7 min (48 atoms, 77 k-points, cell with vacuum) on 16 vCPUs (AMD EPYC), summing to 13 min.", "r²SCAN single point, 2 runs (6 atoms): 52 s (1,936 k-points) and 2.4 min (3,751 k-points) on 4 vCPUs (AMD EPYC).", "Together these used 8.3 vCPU-hours.", "These runs were for 6 cuts of its faces together."]}}